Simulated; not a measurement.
{"formula": "GeS", "space_group": "P4_2/mnm", "property": "band gap", "method": {"name": "HSE06, without phonons or spin–orbit coupling, but for the values that name the coupling", "program": "dft", "known_error": "In our tests on 27 semiconductors to which it gave under 1 eV, HSE06 missed the measured gap by 0.2 eV on average."}, "notes": ["The change that spin–orbit coupling makes to the gap is from HSE06 made self-consistent with it."], "values": {"band_gap_eV": 0.44, "gap_type": "direct", "valence_top_at": "A", "conduction_bottom_at": "A", "least_direct_gap_eV": 0.44, "band_gap_with_spin_orbit_eV": 0.43, "least_direct_gap_with_spin_orbit_eV": 0.43}, "measured": ["Measured on GeS (orthorhombic layered alpha-GeS, Pnma): band gap 1.69 eV (0 K, optical absorption).", "Measured on GeS (Pnma): band gap 1.7 eV (approximate value).", "Measured on GeS (orthorhombic, Pnma): band gap 1.8 eV.", "Measured on GeS (Pnma): smallest direct gap 1.7 eV (single crystal, 20 K, photoreflectance).", "Measured on GeS (Pnma): smallest direct gap 1.6 eV (single crystal, room-temperature absorption)."], "structure": {"cell": {"a": 5.537, "c": 5.445}, "sites": [["Ge", "4f", 0.2204, 0.2204, 0], ["S", "4g", 0.2288, 0.7712, 0]], "relaxed_in": "r²SCAN", "starting_structure": "a calculated one from the Alexandria database"}, "ground_state": {"method": "r²SCAN", "program": "dft", "energy_above_hull_meV_per_atom": 146, "band_gap_eV": 0.21, "magnetic_order": "none"}, "notes_on_the_results": {"notes": ["The remaining notes are on the crystal's structure and ground state.", "Another structure of this formula, a measured one (COD 2107064) in space group Pnma, whose strongest bonds, judged by their lengths, form layers, lies 101 meV per atom below the crystal."]}, "run_times": {"this_property": ["HSE06 single point with band energies, 2 runs (8 atoms, 5×5×5 k-mesh): 14 s (bands at 1 k-point) and 19 s (bands at 5 k-points) on 16 vCPUs (AMD EPYC).", "r²SCAN+SOC single point with band energies (8 atoms, 5×5×5 k-mesh, with a search for the band edges over many further k-points): 10 s on 16 vCPUs (AMD EPYC).", "HSE06+SOC single point with band energies, 2 runs (8 atoms, 5×5×5 k-mesh): 1.7 min (bands at 1 k-point) and 1.9 min (bands at 5 k-points) on 16 vCPUs (AMD EPYC).", "Together these used 68 vCPU-minutes."]}}